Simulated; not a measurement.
{"formula": "HfSnS3", "space_group": "Pnma", "property": "effective masses", "method": {"name": "r²SCAN+rVV10 without spin–orbit coupling or phonons, as the bare bands' conductivity masses, averaged over each edge's carriers at 300 K", "program": "The DFT code and BoltzTraP2 26.3.1", "known_error": "In our tests against HSE06 with spin–orbit coupling, r²SCAN's mean masses were 8% off for the electrons of 12 semiconductors and 13% off for the holes of nine, which were mostly too light."}, "notes": ["A carrier's mass is the harmonic mean over directions.", "The distance to the next band is the least at one k-point, among the states within 0.1 eV of the edge.", "Coordinates of k are in the reciprocal axes of the conventional cell.", "The remaining notes are on the crystal's structure and ground state.", "The gap in r²SCAN+rVV10 is typically 20 to 30% too narrow, by our tests."], "values": {"electron_mass_mₑ": 0.7, "electron_masses_by_direction_mₑ": {"along b": 0.25, "along c": 5.0, "along a": 9.1}, "electron_density_of_states_mass_mₑ": 2.0, "effective_density_of_conduction_states_at_300_K_per_cm3": 7.2e+19, "conduction_bottom_at": "near k = (0.15, 0, 0)", "distance_to_the_next_conduction_band_eV": 0.0, "hole_mass_mₑ": 0.75, "hole_masses_by_direction_mₑ": {"along a": 0.52, "along b": 0.8, "along c": 1.2}, "hole_density_of_states_mass_mₑ": 1.1, "effective_density_of_valence_states_at_300_K_per_cm3": 3.1e+19, "valence_top_at": "near k = (0.15, 0, 0)", "distance_to_the_next_valence_band_eV": 0.15}, "structure": {"cell": {"a": 9.232, "b": 3.694, "c": 13.888}, "sites": [["Hf", "4c", 0.1604, 0.25, 0.0498], ["Sn", "4c", 0.0439, 0.25, 0.6712], ["S", "4c", 0.0142, 0.25, 0.8933], ["S", "4c", 0.1723, 0.25, 0.4942], ["S", "4c", 0.2691, 0.25, 0.2158]], "relaxed_in": "r²SCAN+rVV10", "starting_structure": "a measured one from the Crystallography Open Database"}, "ground_state": {"method": "r²SCAN+rVV10", "program": "dft", "energy_above_hull_meV_per_atom": 0, "magnetic_order": "none"}, "run_times": {"this_property": ["r²SCAN+rVV10 single point with band energies, 6 runs (20 atoms, 20 k-points): from 12 s (bands at 36 k-points) to 38 s (bands at 320 k-points) on 16 vCPUs, summing to 2.7 min.", "r²SCAN+rVV10 single point with band energies (20 atoms, 20 k-points, bands at 1 k-point): 14 s on 4 vCPUs (AMD EPYC).", "BoltzTraP2, band interpolation and Boltzmann transport (20 atoms, 8 bands, 613 irreducible k-points): 30 s on 4 vCPUs (AMD EPYC).", "Together these used 46 vCPU-minutes."]}}